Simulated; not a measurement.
{"formula": "Ti3Fe4Zn", "space_group": "P4/mmm", "property": "magnetic moments under pressure", "method": {"name": "r²SCAN, from cells of slightly less and more volume with the shape and atoms relaxed, at 0 K", "program": "dft", "known_error": "In our tests of r²SCAN on three strongly magnetic metals, the net moment's fall with pressure was within 12% of the measured one in two of them, but three times too small in YFe₂, and in 29 crystals whose d ln m/d ln V was 1 or more, another meta-GGA found no magnetic order in half, and typically differed by a factor of two in the rest."}, "notes": ["The remaining notes are on the crystal's structure and ground state.", "r²SCAN puts the magnetic metals Cr, Fe and Co too low in energy beside many of their compounds, so one that has been made can seem unstable, most of all where that element is among its competing phases.", "r²SCAN can give a metal moments that are too large, or that the real one lacks, and can choose the wrong order."], "structure": {"cell": {"a": 3.045, "c": 11.619}, "sites": [["Ti", "1a", 0, 0, 0], ["Ti", "2g", 0, 0, 0.2556], ["Fe", "2h", 0.5, 0.5, 0.1287], ["Fe", "2h", 0.5, 0.5, 0.3818], ["Zn", "1b", 0, 0, 0.5]], "relaxed_in": "r²SCAN", "starting_structure": "a calculated one from the Alexandria database"}, "values": {"log_moment_slope_with_log_volume": 1.75, "hydrostatic_bulk_modulus_GPa": 123}, "ground_state": {"method": "r²SCAN", "program": "dft", "energy_above_hull_meV_per_atom": 116, "magnetic_order": "ferrimagnetic"}, "notes_on_the_results": {"notes": ["With 2% less and more volume (steps of 0.02 in ln V), and the shape and atoms relaxed, in the same magnetic order, the pressure changes by +2.56 and −2.37 GPa, which is a bulk modulus of 123 GPa. Each 1% of volume changes a by 0.33% and c by 0.34%.", "The integral of the spin density's size, which is 1.75 μB per atom, changes by −3.64% when squeezed and by +3.35% when stretched, so d ln m/d ln V is 1.75. The net moment changes by −0.097 and +0.088 μB per formula unit."]}, "run_times": {"this_property": ["r²SCAN relaxation in a fixed cell, 7 runs (8 atoms, 768 k-points, spin-polarised): from 13 s to 27 s (both of those: 3 steps) on 16 vCPUs, summing to 2.2 min."]}}